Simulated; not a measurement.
{"formula": "Si2CN4", "space_group": "Aea2", "property": "a dopant's or impurity's charge states, levels and formation energy", "of": {"defect": "Na on Si's site"}, "series": ["Guests on Si's site in Si2CN4 (Aea2)", "Na on Si's site in different crystals"], "results": {"r²SCAN": {"method": {"name": "r²SCAN supercell at one k-point, searched from several starting structures in PBEsol, corrected for its size, and set against HSE06's band edges, with the energies of the states that are stable or nearly so from a larger supercell of 168 atoms", "program": "VASP 6.6.1 for the supercells and the alignment of the band edges, and our DFT code for the host's permittivities, gap in HSE06 and competing phases, with our own scripts for the search, the relaxations and the size correction", "known_error": "As it's run here, against 16 measured levels of s and p elements on a site (12 in Si or Ge), this method was 0.09 eV off on average, or 7% of the gap (34% at worst), where guessing mid-gap is 31% off. That passed our mark. It gave no value for 2 more. The tests of the method as it's run here weren't blind: the calculation, and our rules for which values count, were refined after results on those cases had been seen, though nothing was fitted to them. Formation energies were checked only for 8 interstitial 3d metals in Si, and were 0.43 eV (16%) from measured ones on average, and mostly too low.", "formation_energies": "They are VASP's, all lowered by 0.01 eV, which is our DFT code's difference from it on single points at a charge of −3, each with its own elements. That is because VASP's PAW files here are lighter."}, "values": {"host_band_gap_in_HSE06_eV": 5.77, "stable_charges": [3, 0, -1, -2, -3], "transition_levels": [{"charges": "+3/0", "above_valence_band_eV": 1.06, "below_conduction_band_eV": 4.71}, {"charges": "0/-1", "above_valence_band_eV": 1.84, "below_conduction_band_eV": 3.93}, {"charges": "-1/-2", "above_valence_band_eV": 2.47, "below_conduction_band_eV": 3.3}, {"charges": "-2/-3", "above_valence_band_eV": 2.72, "below_conduction_band_eV": 3.05}], "formation_energy_with_fermi_level_at_valence_band_top_eV": {"+3": 2.83, "+2": 4.23, "+1": 5.16, "0": 6.01, "-1": 7.85, "-2": 10.33, "-3": 13.04}, "formation_energy_with_fermi_level_in_mid_gap_eV": 4.39, "growth_for_these_energies": {"chemical_potentials_from_elements_at_0_K_eV": {"Na": -1.44, "Si": -2.98}, "in_equilibrium_with": ["the phases into which the crystal would decompose, in its place", "elemental C", "solid Na₂CN₂ from the Materials Project", "solid Si₃N₄ from the Materials Project"]}, "unpaired_electrons": {"+3": 0, "0": 1, "-1": 0, "-2": 1, "-3": 0}, "capture_of_a_carrier": {"charge_before": -2, "captures": "electron", "zero_phonon_line_eV": 3.05, "relaxation_energy_eV": 0.92, "mean_phonon_energy_meV": 102, "huang_rhys_factor": 9.0, "classical_barrier_to_nonradiative_capture_eV": 1.25, "emission_peak_if_radiative_eV": 2.14, "emission_width_at_300_K_eV": 0.73}}, "bader_charges": {"method": "Bader's partition of r²SCAN's density in our DFT code, on VASP's structures and spins, in units of e. They are usually much smaller than formal charges.", "by_the_cell's_charge": {"+3": {"guest": 0.91, "atom_that_it_replaces": 3.25, "nearest_neighbours": [{"element": "C", "count": 3, "mean_charge": 1.84, "in_the_perfect_crystal": 1.94}, {"element": "N", "count": 4, "mean_charge": -1.93, "in_the_perfect_crystal": -1.96}]}, "0": {"guest": 0.89, "atom_that_it_replaces": 3.25, "nearest_neighbours": [{"element": "Si", "count": 1, "mean_charge": 3.23, "in_the_perfect_crystal": 3.25}, {"element": "C", "count": 1, "mean_charge": 1.7, "in_the_perfect_crystal": 1.94}, {"element": "N", "count": 7, "mean_charge": -1.83, "in_the_perfect_crystal": -2.07}]}, "−1": {"guest": 0.88, "atom_that_it_replaces": 3.25, "nearest_neighbours": [{"element": "Si", "count": 1, "mean_charge": 3.22, "in_the_perfect_crystal": 3.25}, {"element": "C", "count": 1, "mean_charge": 1.71, "in_the_perfect_crystal": 1.94}, {"element": "N", "count": 4, "mean_charge": -2.03, "in_the_perfect_crystal": -2.26}]}, "−2": {"guest": 0.87, "atom_that_it_replaces": 3.25, "nearest_neighbours": [{"element": "C", "count": 1, "mean_charge": 1.61, "in_the_perfect_crystal": 1.94}, {"element": "N", "count": 4, "mean_charge": -1.97, "in_the_perfect_crystal": -2.26}]}, "−3": {"guest": 0.86, "atom_that_it_replaces": 3.25, "nearest_neighbours": [{"element": "C", "count": 1, "mean_charge": 1.62, "in_the_perfect_crystal": 1.94}, {"element": "N", "count": 4, "mean_charge": -2.12, "in_the_perfect_crystal": -2.26}]}}}, "second_code": {"method": "Our DFT code repeated the stable states in r²SCAN as single points on VASP's structures and spins, with its own PAW files and its own energies of the elements. It then searched each for a lower electronic state, with the spin free and the atoms held. The structures, the band edges, any change in a larger supercell and any hydrogen-like estimate are taken from the first calculation, so those aren't checked.", "levels_above_valence_band": {"(+3/0)": {"VASP_eV": 1.06, "dft_eV": 1.11, "difference_as_percent_of_the_gap": 0.9}, "(0/−1)": {"VASP_eV": 1.84, "dft_eV": 1.83, "difference_as_percent_of_the_gap": -0.2}, "(−1/−2)": {"VASP_eV": 2.47, "dft_eV": 2.43, "difference_as_percent_of_the_gap": -0.7}, "(−2/−3)": {"VASP_eV": 2.72, "dft_eV": 2.68, "difference_as_percent_of_the_gap": -0.6}}, "formation_energy_from_the_elements_in_mid_gap": {"VASP_eV": 5.93, "dft_eV": 5.92, "difference_as_percent": -0.3}, "search_by_charge": {"+3": "It found no state more than 0.05 eV lower.", "0": "It found no state more than 0.05 eV lower.", "−1": "It found no state more than 0.05 eV lower.", "−2": "It found no state more than 0.05 eV lower.", "−3": "It found no state more than 0.05 eV lower."}}, "g0w0": {"method": "Our DFT code ran G₀W₀ from r²SCAN, without spin–orbit coupling, on the host's own cell, with a k-mesh of 3×3×3, and on the defect's closed shells, with the supercell's 84 sites and one k-point. A closed shell's quasiparticle gives the level with the atoms held, and our own code corrects that for the cell's size, taking its charge as a point. VASP's energy of the relaxation that follows is added where an electron leaves, and subtracted where one arrives. A level that takes several electrons at once is the mean of its steps. These levels weren't converged in the cell's size or checked against measurements, and a d or f level can depend strongly on the functional from which G₀W₀ starts.", "host's_gap_eV": 7.07, "levels": {"(0/−1)": {"r²SCAN's_level_as_percent_of_HSE06's_gap": 32, "G₀W₀'s_level_above_its_valence_band_eV": 2.17, "as_percent_of_its_gap": 31, "steps": [{"from_charge": -1, "to_charge": 0, "G₀W₀'s_level_with_the_atoms_held_eV": 1.57, "r²SCAN's_relaxation_energy_eV": 0.66, "change_in_a_larger_supercell_eV": -0.06}]}, "(−1/−2)": {"r²SCAN's_level_as_percent_of_HSE06's_gap": 43, "G₀W₀'s_level_above_its_valence_band_eV": 3.58, "as_percent_of_its_gap": 51, "steps": [{"from_charge": -1, "to_charge": -2, "G₀W₀'s_level_with_the_atoms_held_eV": 7.44, "r²SCAN's_relaxation_energy_eV": 4.2, "change_in_a_larger_supercell_eV": 0.34}]}, "(−2/−3)": {"r²SCAN's_level_as_percent_of_HSE06's_gap": 47, "G₀W₀'s_level_above_its_valence_band_eV": 3.03, "as_percent_of_its_gap": 43, "steps": [{"from_charge": -3, "to_charge": -2, "G₀W₀'s_level_with_the_atoms_held_eV": 2.48, "r²SCAN's_relaxation_energy_eV": 0.51, "change_in_a_larger_supercell_eV": 0.04}]}}}}, "HSE06": {"method": {"name": "HSE06 supercell at one k-point, with the atoms relaxed from where r²SCAN left them after a search in PBEsol, and also from where the other hybrid did, and corrected for its size, with r²SCAN's changes of energy in a larger supercell of 168 atoms", "program": "Our DFT code, after the semilocal runs in VASP 6.6.1, with our own scripts for the search, the relaxations and the size correction", "known_error": "As it's run here, against 18 measured levels of s and p elements on a site (13 in Si or Ge), this method was 0.08 eV off on average, or 9% of the gap (36% at worst), and mostly too high, where guessing mid-gap is 32% off. That passed our mark. The tests of the method as it's run here weren't blind: the calculation, and our rules for which values count, were refined after results on those cases had been seen, though nothing was fitted to them."}, "values": {"host_band_gap_eV": 5.78, "stable_charges": [3, 0, -1, -3], "further_charges_may_be_stable": true, "transition_levels": [{"charges": "+3/0", "above_valence_band_eV": 1.17, "below_conduction_band_eV": 4.61}, {"charges": "0/-1", "above_valence_band_eV": 1.68, "below_conduction_band_eV": 4.1}, {"charges": "-1/-3", "above_valence_band_eV": 2.58, "below_conduction_band_eV": 3.2}]}}, "DD-RSH-CAM": {"method": {"name": "DD-RSH-CAM supercell at one k-point, with the atoms relaxed from where r²SCAN left them after a search in PBEsol, and also from where the other hybrid did, and from its own state with a further hole, and corrected for its size, with r²SCAN's changes of energy in a larger supercell of 168 atoms", "program": "Our DFT code, after the semilocal runs in VASP 6.6.1, with our own scripts for the search, the relaxations and the size correction", "known_error": "As it's run here, against 16 measured levels of s and p elements on a site (13 in Si or Ge), this method was 0.10 eV off on average, or 10% of the gap (42% at worst), and mostly too high, where guessing mid-gap is 31% off. That passed our mark. It gave no value for 2 more. The tests of the method as it's run here weren't blind: the calculation, and our rules for which values count, were refined after results on those cases had been seen, though nothing was fitted to them."}, "values": {"host_band_gap_eV": 7.46, "stable_charges": [3, 0, -1, -2, -3], "further_charges_may_be_stable": true, "transition_levels": [{"charges": "+3/0", "above_valence_band_eV": 1.97, "below_conduction_band_eV": 5.49}, {"charges": "0/-1", "above_valence_band_eV": 2.59, "below_conduction_band_eV": 4.87}, {"charges": "-1/-2", "above_valence_band_eV": 2.85, "below_conduction_band_eV": 4.61}, {"charges": "-2/-3", "above_valence_band_eV": 3.62, "below_conduction_band_eV": 3.84}], "capture_of_a_carrier": {"charge_before": -2, "captures": "electron", "zero_phonon_line_eV": 3.84, "relaxation_energy_eV": 1.22, "mean_phonon_energy_meV": 106, "huang_rhys_factor": 11.5, "classical_barrier_to_nonradiative_capture_eV": 1.4, "emission_peak_if_radiative_eV": 2.62, "emission_width_at_300_K_eV": 0.86}}}}, "agreement": "The functionals r²SCAN, HSE06 and DD-RSH-CAM agree that this defect can turn positive (a donor level) or negative (an acceptor level), but not on its charges: in r²SCAN and DD-RSH-CAM it is stable at a charge of +3, 0, −1, −2 and −3; in HSE06 at +3, 0, −1 and −3. A level counts here however deep it is, and needn't dope the crystal. Further charges may be stable in HSE06 and DD-RSH-CAM. Of the levels that can be compared, (+3/0) differs most: r²SCAN, HSE06 and DD-RSH-CAM put it 18%, 20% and 26% of the way up their gaps, and differ by 8% of the gap. These results aren't independent: the hybrids start from r²SCAN's structures and spins, from each other's, or from their own with a further hole, and try no other charge, and r²SCAN takes HSE06's band edges. At a charge of −1 the two hybrids ended in different structures. Each tried the other's only where its notes say so, and no value of r²SCAN's comes from either. At a charge of −1 their spins differ, with a net moment of 0 μB in r²SCAN, 0 μB in HSE06 and 2 μB in DD-RSH-CAM.", "formation_energy_from_the_elements_in_mid_gap": {"about": "The guest comes from its element at 0 K, and any atom that it replaces returns to its own, so no compound limits their chemical potentials. The Fermi level is in the middle of HSE06's gap, and each method has its own lowest charge there. The elements have r²SCAN's structures and magnetic orders in each method, but for weak moments and moves worth under 0.05 eV, and any change that r²SCAN found in a larger supercell is added in each, unless the notes on HSE06 say otherwise. Unless it's noted otherwise, the r²SCAN and rev-vdW-DF2 values are VASP's, shifted by our DFT code's difference from it on single points in r²SCAN. The HSE06 value comes from the same code and supercells as its levels, with no dispersion forces. The rev-vdW-DF2 value comes from single points in VASP on r²SCAN's structures and spins, at each charge within 0.5 eV of the lowest in r²SCAN. HSE06's and rev-vdW-DF2's formation energies haven't been checked against measurements.", "r²SCAN": {"program": "VASP, shifted towards our DFT code", "charge": -3, "energy_eV": 5.92}, "HSE06": {"program": "our DFT code", "charge": -3, "energy_eV": 6.17, "by_charge_with_fermi_level_at_valence_band_top_eV": {"+3": 4.48, "0": 7.99, "−1": 9.68, "−3": 14.84}}, "rev-vdW-DF2": {"program": "VASP, shifted towards our DFT code", "charge": -3, "energy_eV": 5.43}, "agreement": {"on_the_sign": "they agree", "spread_eV": 0.74, "spread_as_percent_of_the_mean_size": 13}}, "explaining_quantities": {"about": "These are for the first supercell, and the charges that came out stable, except those whose energy is only an estimate. Each functional relaxes from the last one's structure, and stops once it's predicted to gain under 8 meV more (16 in r²SCAN, after its first step), so distances may be a few hundredths of an Å off its own minimum, or still the last one's. One k-point can split bonds that should be equal, by as much as 6% for a soft centre in a narrow gap, and so a splitting of that size doesn't show a real distortion. A guest's move off its site may be false too. Orbitals are Kohn–Sham ones at the supercell's one k-point, which misses the band edges, and count from that functional's own valence-band top with no correction for the cell's charge, so they aren't transition levels. The nearest atoms needn't all be bonded.", "host_band_edges_on_r²SCAN's_structure_with_the_mean_potentials_aligned": {"r²SCAN": {"valence_band_top_eV": 0.0, "conduction_band_bottom_eV": 4.94}, "HSE06": {"valence_band_top_eV": -0.61, "conduction_band_bottom_eV": 5.17}}, "host_static_permittivity_in_r²SCAN_principal_values": [5.0, 5.1, 8.9], "r²SCAN": {"moments_and_shares": "within VASP's atomic spheres", "nearest_atoms_of_the_replaced_atom_Å": {"N": [1.69, 1.72, 1.73, 1.73]}, "by_charge": {"+3": {"nearest_atoms_Å": {"N": [2.44, 2.54, 2.57, 2.79], "C": [2.8, 2.82, 2.9]}, "guest_off_its_site_Å": 3.06, "largest_move_of_a_host_atom_Å": 1.75, "the_cell's_moment_μB": 0, "highest_filled_orbital": {"eV": 0.16, "percent_on_the_guest": 0}, "lowest_empty_orbital": {"eV": 2.53, "percent_on_the_guest": 0}}, "0": {"nearest_atoms_Å": {"N": [2.42, 2.51, 2.64, 2.74, 2.81, 2.82, 2.84], "C": [2.54], "Si": [2.93, 3.01]}, "guest_off_its_site_Å": 1.93, "largest_move_of_a_host_atom_Å": 1.52, "the_cell's_moment_μB": 1, "moment_on_the_guest_μB": 0.0, "highest_filled_orbital": {"eV": 0.42, "percent_on_the_guest": 0}, "lowest_empty_orbital": {"eV": 1.31, "percent_on_the_guest": 0}}, "-1": {"nearest_atoms_Å": {"N": [2.34, 2.4, 2.45, 2.69, 2.92], "C": [2.54], "Si": [2.8, 2.91]}, "guest_off_its_site_Å": 1.53, "largest_move_of_a_host_atom_Å": 1.61, "the_cell's_moment_μB": 0, "highest_filled_orbital": {"eV": 0.96, "percent_on_the_guest": 0}, "lowest_empty_orbital": {"eV": 4.62, "percent_on_the_guest": 0}}, "-2": {"nearest_atoms_Å": {"N": [2.25, 2.32, 2.36, 2.42], "C": [2.57]}, "guest_off_its_site_Å": 0.94, "largest_move_of_a_host_atom_Å": 1.74, "the_cell's_moment_μB": 1, "moment_on_the_guest_μB": 0.0, "highest_filled_orbital": {"eV": 0.95, "percent_on_the_guest": 0}, "lowest_empty_orbital": {"eV": 1.14, "percent_on_the_guest": 0}}, "-3": {"nearest_atoms_Å": {"N": [2.23, 2.29, 2.3, 2.35], "C": [2.66]}, "guest_off_its_site_Å": 0.77, "largest_move_of_a_host_atom_Å": 1.63, "the_cell's_moment_μB": 0, "highest_filled_orbital": {"eV": 0.9, "percent_on_the_guest": 0}, "lowest_empty_orbital": {"eV": 5.13, "percent_on_the_guest": 0}}}}, "HSE06": {"moments_and_shares": "Hirshfeld's and Voronoi's, in our DFT code", "nearest_atoms_of_the_replaced_atom_Å": {"N": [1.69, 1.72, 1.73, 1.73]}, "by_charge": {"+3": {"nearest_atoms_Å": {"N": [2.44, 2.54, 2.58, 2.81], "C": [2.8, 2.83, 2.87]}, "guest_off_its_site_Å": 3.13, "largest_move_of_a_host_atom_Å": 1.76, "the_cell's_moment_μB": 0, "highest_filled_orbital": {"eV": 0.17, "percent_on_the_guest": 0}, "lowest_empty_orbital": {"eV": 3.75, "percent_on_the_guest": 0}}, "0": {"nearest_atoms_Å": {"N": [2.4, 2.52, 2.63, 2.73, 2.84, 2.88, 2.89], "C": [2.56], "Si": [2.96, 2.97]}, "guest_off_its_site_Å": 1.92, "largest_move_of_a_host_atom_Å": 1.5, "the_cell's_moment_μB": 1, "moment_on_the_guest_μB": 0.0, "highest_filled_orbital": {"eV": 0.44, "percent_on_the_guest": 1}, "lowest_empty_orbital": {"eV": 2.23, "percent_on_the_guest": 0}}, "-1": {"nearest_atoms_Å": {"N": [2.33, 2.41, 2.46, 2.69], "C": [2.56], "Si": [2.8, 2.89]}, "guest_off_its_site_Å": 1.5, "largest_move_of_a_host_atom_Å": 1.6, "the_cell's_moment_μB": 0, "highest_filled_orbital": {"eV": 0.88, "percent_on_the_guest": 0}, "lowest_empty_orbital": {"eV": 5.72, "percent_on_the_guest": 1}}, "-3": {"nearest_atoms_Å": {"N": [2.23, 2.28, 2.29, 2.34], "C": [2.66]}, "guest_off_its_site_Å": 0.76, "largest_move_of_a_host_atom_Å": 1.63, "the_cell's_moment_μB": 0, "highest_filled_orbital": {"eV": 0.92, "percent_on_the_guest": 1}, "lowest_empty_orbital": {"eV": 6.01, "percent_on_the_guest": 0}}}}, "DD-RSH-CAM": {"moments_and_shares": "Hirshfeld's and Voronoi's, in our DFT code", "nearest_atoms_of_the_replaced_atom_Å": {"N": [1.69, 1.72, 1.73, 1.73]}, "by_charge": {"+3": {"nearest_atoms_Å": {"N": [2.45, 2.56, 2.58, 2.83], "C": [2.77, 2.83, 2.83]}, "guest_off_its_site_Å": 3.18, "largest_move_of_a_host_atom_Å": 1.78, "the_cell's_moment_μB": 0, "highest_filled_orbital": {"eV": 0.17, "percent_on_the_guest": 0}, "lowest_empty_orbital": {"eV": 5.57, "percent_on_the_guest": 0}}, "0": {"nearest_atoms_Å": {"N": [2.36, 2.48, 2.71, 2.73, 2.85, 2.94], "C": [2.56], "Si": [2.93]}, "guest_off_its_site_Å": 1.86, "largest_move_of_a_host_atom_Å": 1.46, "the_cell's_moment_μB": 1, "moment_on_the_guest_μB": 0.0, "highest_filled_orbital": {"eV": 0.46, "percent_on_the_guest": 1}, "lowest_empty_orbital": {"eV": 4.37, "percent_on_the_guest": 0}}, "-1": {"nearest_atoms_Å": {"N": [2.27, 2.3, 2.31, 2.44], "C": [2.58]}, "guest_off_its_site_Å": 0.94, "largest_move_of_a_host_atom_Å": 1.71, "the_cell's_moment_μB": 2, "moment_on_the_guest_μB": 0.01, "highest_filled_orbital": {"eV": 1.05, "percent_on_the_guest": 1}, "lowest_empty_orbital": {"eV": 3.83, "percent_on_the_guest": 1}}, "-2": {"nearest_atoms_Å": {"N": [2.22, 2.28, 2.31, 2.41], "C": [2.63]}, "guest_off_its_site_Å": 0.85, "largest_move_of_a_host_atom_Å": 1.64, "the_cell's_moment_μB": 1, "moment_on_the_guest_μB": 0.01, "highest_filled_orbital": {"eV": 0.99, "percent_on_the_guest": 0}, "lowest_empty_orbital": {"eV": 4.22, "percent_on_the_guest": 1}}, "-3": {"nearest_atoms_Å": {"N": [2.22, 2.27, 2.27, 2.3], "C": [2.72]}, "guest_off_its_site_Å": 0.68, "largest_move_of_a_host_atom_Å": 1.55, "the_cell's_moment_μB": 0, "highest_filled_orbital": {"eV": 0.96, "percent_on_the_guest": 0}, "lowest_empty_orbital": {"eV": 7.68, "percent_on_the_guest": 0}}}}}, "structure": {"host": {"relaxed_in": "r²SCAN", "relaxed_by": "our DFT code", "cell": {"a": 5.467, "b": 13.926, "c": 4.85}, "sites": [["Si", "8b", 0.097, 0.2023, 0], ["C", "4a", 0, 0, 0.0491], ["N", "8b", 0.0282, 0.0856, 0.0553], ["N", "8b", 0.1257, 0.228, 0.6543]], "starting_structure": "a calculated one from the Materials Project"}, "defect_in_r²SCAN": {"supercell_vectors_Å": [[10.935, 0.0, 0.0], [5.467, -6.963, -7.274], [5.467, 6.963, -7.274]], "the_16_nearest_atoms_from_the_guest_by_charge_Å": {"+3": [["N", -0.94, 0.22, -2.25], ["N", 1.87, -1.71, 0.19], ["N", -0.98, 0.37, 2.34], ["N", -1.5, 2.3, 0.48], ["C", 2.6, -0.81, 0.66], ["C", -0.87, -0.82, 2.56], ["C", -0.97, -0.98, -2.55], ["N", 1.27, 2.94, 0.35], ["Si", -1.43, 2.02, 2.2], ["N", 3.22, 0.17, 1.07], ["Si", -0.41, 3.38, -0.31], ["N", -3.42, 0.31, 0.19], ["N", -0.7, -2.01, 2.75], ["Si", -1.42, 1.8, -2.68], ["N", 2.37, 2.59, -0.33], ["N", -0.29, 2.93, -1.96]], "0": [["N", -0.54, 2.33, -0.39], ["N", 0.33, -0.18, -2.48], ["C", 0.32, -1.35, -2.13], ["N", -2.34, -0.27, 1.19], ["N", 0.87, 1.71, 1.96], ["N", 2.26, 1.6, -0.49], ["N", 2.47, -0.43, 1.29], ["N", 0.13, -2.41, -1.49], ["Si", 2.36, 1.28, 1.17], ["Si", -0.35, 2.74, 1.2], ["C", -2.45, -1.48, 1.34], ["N", 0.86, 0.93, -3.15], ["Si", -2.99, 1.33, 1.15], ["Si", -1.93, 2.67, -1.24], ["C", 2.91, -1.56, 1.36], ["N", -1.86, 2.31, 2.0]], "-1": [["N", -0.7, 2.23, -0.16], ["N", 0.16, -0.52, -2.33], ["N", 2.15, 1.14, -0.25], ["C", 0.19, -1.67, -1.91], ["N", 0.73, 1.41, 2.16], ["Si", 2.24, 0.96, 1.38], ["Si", -0.49, 2.48, 1.45], ["N", -2.47, -0.58, 1.44], ["N", 0.02, -2.73, -1.27], ["N", 0.72, 0.63, -2.91], ["N", 2.38, -0.73, 1.79], ["Si", -2.1, 2.42, -1.0], ["C", -2.57, -1.78, 1.58], ["Si", -3.13, 1.02, 1.4], ["N", -2.0, 2.01, 2.25], ["N", -3.36, 1.47, -0.24]], "-2": [["N", 0.56, 0.96, -1.95], ["N", -0.2, -1.47, 1.79], ["N", -0.87, 2.06, 0.75], ["N", 2.07, 1.04, 0.72], ["C", -0.16, -2.36, 1.0], ["Si", -2.3, 2.24, -0.05], ["N", -0.11, -3.22, 0.07], ["Si", -0.57, 2.05, -2.46], ["N", -2.14, 1.81, -1.73], ["Si", 2.08, 0.87, 2.42], ["Si", -0.7, 2.21, 2.38], ["Si", 2.08, 0.76, -2.54], ["N", 0.58, 1.28, 3.14], ["N", 2.66, -0.85, -2.34], ["Si", 3.12, 2.11, -0.09], ["N", -3.54, 1.21, 0.69]], "-3": [["N", 0.44, 0.78, -2.04], ["N", 2.01, 0.84, 0.69], ["N", -0.48, -1.55, 1.63], ["N", -0.99, 2.01, 0.71], ["C", -0.34, -2.48, 0.9], ["Si", 2.0, 0.7, 2.32], ["Si", -2.41, 2.1, -0.08], ["Si", -0.67, 1.9, -2.5], ["Si", -0.79, 2.06, 2.33], ["Si", 1.97, 0.6, -2.57], ["N", -2.24, 1.67, -1.77], ["N", 0.49, 1.14, 3.09], ["N", -0.17, -3.4, 0.06], ["Si", 3.01, 1.87, -0.08], ["N", 2.55, -1.03, -2.41], ["N", -3.61, 1.03, 0.64]]}}}, "notes": {"on all the methods": ["Charges from +3 to −3 were calculated, in a supercell of 84 atoms whose images lie 10.9 Å apart. There, at one mean-value k-point, away from Γ, VASP relaxed 163 defect structures with PBEsol, and then, with r²SCAN, the best at each charge that the defect held. A relaxation stops, often at its first step in the second functional, once it is predicted to gain under 4 meV more in the first or 8 meV in the second (16 after its first step), and that gain is counted. One that runs out of steps may have up to 50 meV left. The size correction (after Kumagai and Oba) uses a static permittivity of 5.0 to 8.9 by axis. Of the structures in PBEsol, 84 began from random distortions, at charges of +3, +2, +1, 0, −1, −2 and −3, and ten of these came to no usable end. Where PBEsol left other forms near the best there, the lowest few were relaxed in r²SCAN too. Last, 17 in PBEsol began from the best structure of a nearby charge. That stage found no clearly lower state that is counted.", "At a charge of +3 it has moved so far that it is really an interstitial beside a vacancy.", "Only the nearest neighbours are listed, so longer bonds may be left out.", "Every value leaves out spin–orbit coupling, which in r²SCAN hardly changes the host's gap.", "The host was relaxed with its symmetry kept. On a coarser k-mesh that both codes took, VASP's gap with the supercell's PAW files differs from our DFT code's in HSE06 by +0.001 eV (+0.0%), and in DD-RSH-CAM by +0.026 eV (+0.4%).", "DD-RSH-CAM's share of exact exchange comes from the electronic permittivity in r²SCAN, and wasn't made self-consistent. Fitted to the screening in the random-phase approximation on r²SCAN's bands, its inverse range is 1.31 Å⁻¹.", "The search can still miss a lower structure. In 91 settled defects of a random sample, twelve further random starting structures at each charge that they held lowered the least energy at some Fermi level by over 0.1 eV in 11, in r²SCAN's first supercell. The median of those falls was 0.4 eV (17% of the gap), and the largest 1.9 eV. Counting unstable charges too, 27 of 424 states fell by over 0.1 eV. This record's values include no such further random structures.", "To scale any error here, 0.1 eV is 1.7% of this crystal's gap in HSE06. The tests and other runs of ours that the methods' notes cite mostly used earlier builds of the programs."], "on r²SCAN": ["Aligned by the mean electrostatic potential, HSE06's valence-band top lies 0.61 eV below r²SCAN's, and its conduction-band bottom 0.23 eV above r²SCAN's, whose gap is 4.94 eV with the supercell's settings. Unless it is said below, a deep level stays put while those edges move, so its depth changes by that edge's shift.", "With r²SCAN, VASP also relaxed the states that are stable or nearly so in a larger supercell, of 168 atoms whose images lie 13.9 Å apart, and corrected them likewise. That changed their energies by +0.01 eV at +3, −0.11 eV at +2, −0.12 eV at +1, −0.16 eV at 0, −0.21 eV at −1, +0.13 eV at −2 and +0.17 eV at −3. The results include those changes, while the structures and the relaxation that follows a capture are the first cell's. Any other charge takes the change of the nearest one that was repeated. Counting from the valence-band top, the first cell alone gave (+3/0) at 1.12 eV; (0/−1) at 1.90 eV; (−1/−2) at 2.13 eV; (−2/−3) at 2.67 eV. A still larger cell might move (−1/−2) and the formation energy by up to as much again, either way.", "The level (+3/0) takes more than one electron at once (negative U), and there the charge +2 lies 0.34 eV higher and +1 lies 0.21 eV higher.", "At a charge of −3, it has 4 N at 2.23 to 2.35 Å and 1 C at 2.66 Å, where Si had 4 N at 1.69 to 1.73 Å, and lies 0.8 Å off the site, and one N atom has moved 1.6 Å away from the defect's site. At a charge of −2, with one unpaired electron and 65% of the atoms' spin on one N, it has 4 N at 2.25 to 2.42 Å and 1 C at 2.57 Å, where Si had 4 N at 1.69 to 1.73 Å, and lies 0.9 Å off the site, and one N atom has moved 1.7 Å away from the defect's site. At a charge of −1, it has 4 N at 2.34 to 2.69 Å, 1 C at 2.54 Å and 1 Si at 2.80 Å, where Si had 4 N at 1.69 to 1.73 Å and 1 Si at 2.95 Å (of which 1 N is now 3.06 Å away), and lies 1.5 Å off the site, and one N atom has moved 1.6 Å off its site, and two N have formed a bond of 1.40 Å. At a charge of 0, with one unpaired electron and 59% of the atoms' spin on one N, it has 7 N at 2.42 to 2.84 Å, 1 C at 2.54 Å and 1 Si at 2.93 Å, where Si had 4 N at 1.69 to 1.73 Å and 1 Si at 2.95 Å (of which 1 N is now 3.39 Å away), and lies 1.9 Å off the site, and one N atom has moved 1.5 Å off its site, and two N have formed a bond of 1.39 Å. At a charge of +3, it has 4 N at 2.44 to 2.79 Å and 3 C at 2.80 to 2.90 Å, where Si had 4 N at 1.69 to 1.73 Å and 1 C at 2.88 Å (of which 4 N are now 3.22 to 3.94 Å away), and lies 3.1 Å off the site, and 2 N atoms have moved 1.6 to 1.7 Å off their sites, and two N have formed a bond of 1.32 Å.", "By these energies the crystal can't form from N₂ at 1000 K and 1 bar (−1.03 eV for N), so, of the growths that its competing phases allow, the one that needs the least of that gas is taken, whether or not it is the best. These energies put the crystal 82 meV per atom above its competing phases of other formulas, so it is taken as level with them, which narrows the chemical potentials' range or fixes them.", "At a charge of −2 the defect can capture an electron from the conduction-band bottom, which frees 3.05 eV. The atoms then move, by 2.1 amu^½ Å in mass-weighted distance, and give 0.92 eV to phonons, so the emission peaks at 2.14 eV. Of that relaxation, 0.31 eV is the correction for the cell's size, mostly for the ions' polarisation beyond it. The motion and its forces are only those within the cell. By the forces that set off that motion, the phonons' mean energy is 102 meV, and so the Huang–Rhys factor is 9.0. That makes the band 0.72 eV wide at half its height in the cold, and 0.73 eV at 300 K. The two states' parabolas cross 1.2 eV up, which is the classical barrier to capture without light. Any error in HSE06's gap passes into these energies. Stiff modes rule the phonons' mean energy, so the Huang–Rhys factor is a lower bound. The electron is taken from its band's edge, though by this method it first traps itself in this crystal, by 1.38 eV, which would lower the zero-phonon line by as much. In our tests of an earlier version of this method in GaN, emission peaks were 0.15 to 0.9 eV too low, or 4 to 26% of its gap.", "With the Fermi level less than 1.42 eV below the conduction-band bottom its energy is below zero, so it would form until it had pushed the Fermi level back. No growth is in equilibrium with so unstable a crystal. ", "The supercell's shape and volume were held, and the strain around this Na reaches its images, so the formation energies may be too high or too low.", "The size correction reaches 2.6 eV in the first supercell, so the energy at a charge of +3 and −3 is less sure. HSE06 often makes so wide a gap too narrow, by a few tenths of an eV or, in the widest, by over 2 eV, so levels may lie further from one edge or both than is given, and one just inside the true gap may be missed. The edges' error also passes into the formation energies of charged states, and of those with a shallow or localised carrier.", "The chemical potentials rest on energies at 0 K in r²SCAN, by our DFT code, of the elements, the host and any competing phases, each relaxed within its symmetry and searched for lower magnetic states in small cells. Those phases were picked from lists of known and predicted crystals by earlier calculations and learned potentials' estimates, so one may have been missed. Unmeasured cells that seem to be only the host with a little of the guest weren't counted.", "This Na has no valence electron left to give once the defect's charge is −3, so at −1 and +3 the further holes are on the host's atoms."], "on HSE06": ["Our DFT code then relaxed the perfect cell and eight of the defect's structures in HSE06, on the same lattice. The perfect cell's atoms moved by up to 0.01 Å, which gained 0.07 eV, and the defect's structures were given the same moves beforehand. The valence-band top and the gap of 5.78 eV are HSE06's by our DFT code for the crystal's own cell, whose atoms were relaxed likewise, but on a k-mesh and with its symmetry kept. That widened the gap by 0.01 eV.", "At each structure's end our DFT code searched for a lower electronic state, with the net spin free. The atoms were held in that search, so it can miss a state that is lower only once they have moved. For the states that count it found none more than 0.03 eV lower.", "At a charge of −1 the defect was also relaxed from the structure and spin that it first had in DD-RSH-CAM, which gave no clearly lower state that it holds tightly.", "With r²SCAN, VASP also relaxed the states that are stable or nearly so in a larger supercell, of 168 atoms whose images lie 13.9 Å apart, and corrected them likewise. That changed their energies by +0.01 eV at +3, −0.11 eV at +2, −0.12 eV at +1, −0.16 eV at 0, −0.21 eV at −1, +0.13 eV at −2 and +0.17 eV at −3. HSE06 wasn't run in that cell, and its energies at those charges are given the same changes. A still larger cell might move a level by up to as much again, either way. Any other charge takes the change of the nearest one that was repeated.", "As the Fermi level rises through the gap, the defect's charge goes from +3 to 0, then −1, then −3. (+3/0) lies 1.17 eV above the valence-band top and 4.61 eV below the conduction-band bottom. It takes more than one electron at once (negative U), and there the charge +2 lies 0.28 eV higher and +1 lies 0.43 eV higher. (0/−1) lies 1.68 eV above the valence-band top and 4.10 eV below the conduction-band bottom. (−1/−3) lies 2.58 eV above the valence-band top and 3.20 eV below the conduction-band bottom. It takes more than one electron at once, but there the charge −2 lies 0.01 eV higher, so near that a negative U isn't shown.", "Counting from the valence-band top, the study from r²SCAN's energies, in HSE06's gap of 5.77 eV on r²SCAN's structure, has (+3/0) at 1.06 eV; (0/−1) at 1.84 eV; (−1/−2) at 2.47 eV; (−2/−3) at 2.72 eV.", "At a charge of −3, it has 4 N at 2.23 to 2.34 Å and 1 C at 2.66 Å, where Si had 4 N at 1.69 to 1.73 Å, and lies 0.8 Å off the site, and one N atom has moved 1.6 Å away from the defect's site. At a charge of −1, it has 4 N at 2.33 to 2.69 Å, 1 C at 2.56 Å and 1 Si at 2.80 Å, where Si had 4 N at 1.69 to 1.73 Å and 1 Si at 2.95 Å (of which 1 N is now 3.06 Å away), and lies 1.5 Å off the site, and one N atom has moved 1.6 Å off its site, and two N have formed a bond of 1.39 Å. At a charge of 0, with one unpaired electron and 65% of the atoms' spin on one N, it has 7 N at 2.40 to 2.89 Å and 1 C at 2.56 Å, where Si had 4 N at 1.69 to 1.73 Å (of which 1 N is now 3.40 Å away), and lies 1.9 Å off the site, and one N atom has moved 1.5 Å off its site, and two N have formed a bond of 1.39 Å. At a charge of +3, it has 4 N at 2.44 to 2.81 Å and 3 C at 2.80 to 2.87 Å, where Si had 4 N at 1.69 to 1.73 Å and 1 C at 2.87 Å (of which 4 N are now 3.30 to 4.00 Å away), and lies 3.1 Å off the site, and 2 N atoms have moved 1.6 to 1.8 Å off their sites, and two N have formed a bond of 1.30 Å.", "The defect's own relaxation in HSE06 gained 0.05 eV at +3, 0.04 eV at +2, 0.09 eV at +1, 0.05 eV at 0, 0.04 eV at −1, 0.03 eV at −2 and 0.02 eV at −3.", "The following capture's numbers are only for information, and aren't settled, since one of its two states isn't counted as stable. At a charge of −1 the defect can capture an electron from the conduction-band bottom, which frees 3.19 eV. The atoms then rearrange, by 16.2 amu^½ Å in mass-weighted distance, and give 4.31 eV to phonons, which is more than that, so it gives off no light. Of that relaxation, 0.16 eV is the correction for the cell's size, mostly for the ions' polarisation beyond it. The motion and its forces are only those within the cell. An atom moves by 1.5 Å or more, even to the nearest copy of the final structure. By the forces that set off that motion, the phonons' mean energy is 34 meV, and so the Huang–Rhys factor is 126. The two states' parabolas cross 0.07 eV up, which is the classical barrier to capture without light. Any error in HSE06's gap passes into these energies. This capture is at the level (−1/−2), 2.59 eV above the valence-band top and 3.19 eV below the conduction-band bottom. That isn't among the levels above, since the state at a charge of −2 misses being stable by 0.01 eV where it comes nearest. In that state, with one unpaired electron and 69% of the atoms' spin on one N, it has 4 N at 2.23 to 2.43 Å and 1 C at 2.57 Å, where Si had 4 N at 1.69 to 1.73 Å, and lies 0.9 Å off the site, and one N atom has moved 1.7 Å away from the defect's site.", "HSE06 often makes so wide a gap too narrow, by a few tenths of an eV or, in the widest, by over 2 eV, so levels may lie further from one edge or both than is given, and one just inside the true gap may be missed.", "The search can miss holes that are trapped on separate anions, and the hybrid was given a further start for them only where its notes say so, on one choice of atoms. So a state with several holes may lie lower than any here, by some tenths of an eV or more, which would move or add levels on the valence band's side.", "This Na has no valence electron left to give once the defect's charge is −3, so at −1 and +3 the further holes are on the host's atoms."], "on DD-RSH-CAM": ["Our DFT code then relaxed the perfect cell and nine of the defect's structures in DD-RSH-CAM, on the same lattice. The perfect cell's atoms moved by up to 0.05 Å, which gained 0.35 eV, and the defect's structures were given the same moves beforehand. The valence-band top and the gap of 7.46 eV are DD-RSH-CAM's by our DFT code for the crystal's own cell, whose atoms were relaxed likewise, but on a k-mesh and with its symmetry kept. That widened the gap by 0.04 eV. DD-RSH-CAM's share of exact exchange falls from 100% at short range to 30% at long range, which is the inverse of the crystal's electronic permittivity, and is half way between at 0.4 Å.", "At each structure's end our DFT code searched for a lower electronic state, with the net spin free. The atoms were held in that search, so it can miss a state that is lower only once they have moved. For the states that count it found none more than 0.03 eV lower.", "At a charge of −1 the defect was also relaxed from the structure and spin that it first had in HSE06, which gave no clearly lower state that it holds tightly. At a charge of −1 the defect was also relaxed from this hybrid's state at a charge of −2, with a further hole put on another N nearby, which gave the state that counts, whose gain on relaxing is from there. It takes the larger supercell's change at −2, whatever is said of its own charge.", "With r²SCAN, VASP also relaxed the states that are stable or nearly so in a larger supercell, of 168 atoms whose images lie 13.9 Å apart, and corrected them likewise. That changed their energies by +0.01 eV at +3, −0.11 eV at +2, −0.12 eV at +1, −0.16 eV at 0, −0.21 eV at −1, +0.13 eV at −2 and +0.17 eV at −3. DD-RSH-CAM wasn't run in that cell, and its energies at those charges are given the same changes. A still larger cell might move a level by up to as much again, either way. Any other charge takes the change of the nearest one that was repeated.", "As the Fermi level rises through the gap, the defect's charge goes from +3 to 0, then −1, then −2, then −3. (+3/0) lies 1.97 eV above the valence-band top and 5.49 eV below the conduction-band bottom. It takes more than one electron at once (negative U), and there the charge +2 lies 0.25 eV higher and +1 lies 0.23 eV higher. (0/−1) lies 2.59 eV above the valence-band top and 4.87 eV below the conduction-band bottom. (−1/−2) lies 2.85 eV above the valence-band top and 4.61 eV below the conduction-band bottom. (−2/−3) lies 3.62 eV above the valence-band top and 3.84 eV below the conduction-band bottom.", "Counting from the valence-band top, the study from r²SCAN's energies, in HSE06's gap of 5.8 eV, has (+3/0) at 1.06 eV; (0/−1) at 1.84 eV; (−1/−2) at 2.47 eV; (−2/−3) at 2.72 eV. That puts (+3/0) 4.71 eV, (0/−1) 3.93 eV, (−1/−2) 3.30 eV and (−2/−3) 3.05 eV below HSE06's conduction-band bottom.", "At a charge of −3, it has 4 N at 2.22 to 2.30 Å, where Si had 4 N at 1.69 to 1.73 Å, and lies 0.7 Å off the site, and one N atom has moved 1.5 Å away from the defect's site. At a charge of −2, with one unpaired electron and 75% of the atoms' spin on one N, it has 4 N at 2.22 to 2.41 Å and 1 C at 2.63 Å, where Si had 4 N at 1.69 to 1.73 Å, and lies 0.8 Å off the site, and one N atom has moved 1.6 Å away from the defect's site. At a charge of −1, with two unpaired electrons and 75% of the atoms' spin on two N, it has 4 N at 2.27 to 2.44 Å and 1 C at 2.58 Å, where Si had 4 N at 1.69 to 1.73 Å, and lies 0.9 Å off the site, and one N atom has moved 1.7 Å away from the defect's site. At a charge of 0, with one unpaired electron and 74% of the atoms' spin on one N, it has 5 N at 2.36 to 2.85 Å and 1 C at 2.56 Å, where Si had 4 N at 1.69 to 1.73 Å (of which 1 N is now 3.34 Å away), and lies 1.9 Å off the site, and one N atom has moved 1.5 Å off its site, and two N have formed a bond of 1.39 Å. At a charge of +3, it has 4 N at 2.45 to 2.83 Å and 3 C at 2.77 to 2.83 Å, where Si had 4 N at 1.69 to 1.73 Å and 1 C at 2.87 Å (of which 4 N are now 3.34 to 4.03 Å away), and lies 3.2 Å off the site, and 2 N atoms have moved 1.6 to 1.8 Å off their sites, and two N have formed a bond of 1.29 Å.", "The defect's own relaxation in DD-RSH-CAM gained 0.31 eV at +3, 0.27 eV at +2, 0.37 eV at +1, 0.25 eV at 0, 0.36 eV at −1, 0.15 eV at −2 and 0.16 eV at −3.", "At a charge of −2 the defect can capture an electron from the conduction-band bottom, which frees 3.84 eV. The atoms then move, by 1.8 amu^½ Å in mass-weighted distance, and give 1.22 eV to phonons, so the emission peaks at 2.62 eV. Of that relaxation, 0.33 eV is the correction for the cell's size, mostly for the ions' polarisation beyond it. The motion and its forces are only those within the cell. By the forces that set off that motion, the phonons' mean energy is 106 meV, and so the Huang–Rhys factor is 11. That makes the band 0.85 eV wide at half its height in the cold, and 0.86 eV at 300 K. The two states' parabolas cross 1.4 eV up, which is the classical barrier to capture without light. Any error in DD-RSH-CAM's gap passes into these energies. Stiff modes rule the phonons' mean energy, so the Huang–Rhys factor is a lower bound. This hybrid's light, as it's calculated here, wasn't checked against measurement.", "The search can miss holes that are trapped on separate anions, and the hybrid was given a further start for them only where its notes say so, on one choice of atoms. So a state with several holes may lie lower than any here, by some tenths of an eV or more, which would move or add levels on the valence band's side.", "A further hole began with its spin parallel to the others. ", "This Na has no valence electron left to give once the defect's charge is −3, so at +3 the further holes are on the host's atoms."]}, "run_times": ["HSE06 single point, with a search for lower states, in our DFT code, 2 runs (84 atoms): 214 to 386 s each on 8 vCPUs (AMD EPYC).", "HSE06 relaxation, with a search for lower states, in our DFT code, 9 runs (84 atoms): 197 to 2,655 s each on 8 vCPUs (AMD EPYC, Intel Xeon).", "HSE06 band edges of the host in our DFT code (14 atoms): 15 s on 16 vCPUs (AMD EPYC).", "HSE06 relaxation of the host's own cell in our DFT code (14 atoms): 46 s on 8 vCPUs (Intel Xeon).", "HSE06 band edges of the host in our DFT code (14 atoms): 40 s on 8 vCPUs (AMD EPYC).", "DD-RSH-CAM single point, with a search for lower states, in our DFT code, 2 runs (84 atoms): 345 to 858 s each on 8 vCPUs (AMD EPYC, Intel Xeon).", "DD-RSH-CAM relaxation, with a search for lower states, in our DFT code, 11 runs (84 atoms): 413 to 5,543 s each on 8 vCPUs (AMD EPYC, Intel Xeon).", "DD-RSH-CAM band edges of the host in our DFT code (14 atoms): 22 s on 16 vCPUs (AMD EPYC).", "DD-RSH-CAM relaxation of the host's own cell in our DFT code (14 atoms): 86 s on 8 vCPUs (AMD EPYC).", "DD-RSH-CAM band edges of the host in our DFT code (14 atoms): 120 s on 8 vCPUs (Intel Xeon).", "HSE06 single point of a reference in our DFT code, 2 runs (1 to 2 atoms): 13 to 16 s each on 8 vCPUs (AMD EPYC).", "r²SCAN single point, with a search for lower states, in our DFT code, 6 runs (84 atoms): 65 to 370 s each on 8 vCPUs (AMD EPYC, Intel Xeon).", "r²SCAN single point of a reference in our DFT code, 2 runs (1 to 2 atoms): 2 to 3 s each on 8 vCPUs (AMD EPYC).", "G₀W₀ of the host in our DFT code (14 atoms): 20 s on 16 vCPUs (Intel Xeon).", "G₀W₀ of a doped supercell in our DFT code, 2 runs (84 atoms): 53 to 173 s each on 16 vCPUs (AMD EPYC)."]}